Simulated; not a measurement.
{"series": "Ions by the loss of I from MCl2I, in the gas", "what_changes": "the central atom, M", "about": "These values are gathered from the members' own records, and the series may have further members that aren't given here. A pair of members is compared in the methods that have both. The methods disagree on it if two put it in opposite orders, each by more than any stated margin, and it's otherwise too close to tell if one is within that margin. Signs are counted likewise. A percentage is null where the mean size is within the margin. Agreement between methods doesn't show that they're right.", "quantities": [{"quantity": "the threshold at 0 K of dissociative attachment, with the electron on what is lost, in eV", "methods_and_checks": ["A threshold is the least energy that an electron has to bring for the parts at rest, with no barrier or resonance calculated, and a negative one means that the step gives out energy. Single points in PySCF, in a triple-zeta basis with diffuse functions (quadruple zeta for CCSD(T)), on ωB97X-D3(BJ) structures, with a shared spin–orbit shift and, unless the value is vertical, zero-point energy. A member may never have been made. Each ion has the lowest form that any start reached. Other isomers weren't searched for, and may lie lower. Thresholds of attachment aren't checked against measurements."], "members": [{"member": "e⁻ + ScCl2I → ScCl2 + I⁻", "note": "ωB97M-V is 0.40 eV from CCSD(T) for this value, so the main value is unsure.", "ωB97M-V": 0.59, "PBE0-D3(BJ)": 0.8, "r²SCAN-D4": 0.8, "B2GP-PLYP-D3(BJ)": 0.99, "CCSD(T)": 0.99}, {"member": "e⁻ + YCl2I → YCl2 + I⁻", "ωB97M-V": 0.89, "PBE0-D3(BJ)": 0.87, "r²SCAN-D4": 0.87, "B2GP-PLYP-D3(BJ)": 0.96, "CCSD(T)": 0.88}, {"member": "e⁻ + LaCl2I → LaCl2 + I⁻", "ωB97M-V": 0.94, "PBE0-D3(BJ)": 0.87, "r²SCAN-D4": 0.81, "B2GP-PLYP-D3(BJ)": 1.0, "CCSD(T)": 0.87}, {"member": "e⁻ + TiCl2I → TiCl2 + I⁻", "ωB97M-V": -0.12, "PBE0-D3(BJ)": 0.07, "r²SCAN-D4": 0.22, "B2GP-PLYP-D3(BJ)": 0.16, "CCSD(T)": 0.11}, {"member": "e⁻ + ZrCl2I → ZrCl2 + I⁻", "ωB97M-V": 0.76, "PBE0-D3(BJ)": 0.8, "r²SCAN-D4": 0.8, "B2GP-PLYP-D3(BJ)": 0.99, "CCSD(T)": 0.83}, {"member": "e⁻ + HfCl2I → HfCl2 + I⁻", "note": "In the reference determinant of CCSD(T), HfCl2 is a mixture of spins (⟨S²⟩ is 0.51, against 0.00 for a pure singlet), which makes CCSD(T) and B2GP-PLYP-D3(BJ) less sure.", "ωB97M-V": 0.5, "PBE0-D3(BJ)": 0.79, "r²SCAN-D4": 0.88, "B2GP-PLYP-D3(BJ)": 0.87, "CCSD(T)": 0.62}, {"member": "e⁻ + TaCl2I → TaCl2 + I⁻", "note": "The methods disagree on the spin of TaCl2: the doublet is lower in ωB97M-V, by up to 0.03 eV. The relaxed TaCl2 is taken as the quartet in every method. The singlet of TaCl2I lies too close to its triplet to be sure of its spin.", "ωB97M-V": 0.35, "PBE0-D3(BJ)": 0.37, "r²SCAN-D4": 0.38, "B2GP-PLYP-D3(BJ)": 0.52, "CCSD(T)": 0.29}, {"member": "e⁻ + MoCl2I → MoCl2 + I⁻", "ωB97M-V": -0.43, "PBE0-D3(BJ)": -0.3, "r²SCAN-D4": -0.28, "B2GP-PLYP-D3(BJ)": -0.14, "CCSD(T)": -0.33}, {"member": "e⁻ + BCl2I → BCl2 + I⁻", "ωB97M-V": 0.49, "PBE0-D3(BJ)": 0.44, "r²SCAN-D4": 0.29, "B2GP-PLYP-D3(BJ)": 0.47, "CCSD(T)": 0.42}, {"member": "e⁻ + GaCl2I → GaCl2 + I⁻", "ωB97M-V": -0.11, "PBE0-D3(BJ)": -0.07, "r²SCAN-D4": -0.13, "B2GP-PLYP-D3(BJ)": 0.03, "CCSD(T)": -0.03}, {"member": "e⁻ + InCl2I → InCl2 + I⁻", "ωB97M-V": -0.36, "PBE0-D3(BJ)": -0.37, "r²SCAN-D4": -0.44, "B2GP-PLYP-D3(BJ)": -0.27, "CCSD(T)": -0.33}, {"member": "e⁻ + CCl2I → CCl2 + I⁻", "ωB97M-V": -1.42, "PBE0-D3(BJ)": -1.09, "r²SCAN-D4": -1.18, "B2GP-PLYP-D3(BJ)": -1.21, "CCSD(T)": -1.41}, {"member": "e⁻ + SiCl2I → SiCl2 + I⁻", "ωB97M-V": -1.75, "PBE0-D3(BJ)": -1.35, "r²SCAN-D4": -1.3, "B2GP-PLYP-D3(BJ)": -1.46, "CCSD(T)": -1.64}, {"member": "e⁻ + GeCl2I → GeCl2 + I⁻", "ωB97M-V": -2.28, "PBE0-D3(BJ)": -2.03, "r²SCAN-D4": -2.01, "B2GP-PLYP-D3(BJ)": -2.08, "CCSD(T)": -2.23}, {"member": "e⁻ + SnCl2I → SnCl2 + I⁻", "ωB97M-V": -2.24, "PBE0-D3(BJ)": -2.07, "r²SCAN-D4": -2.06, "B2GP-PLYP-D3(BJ)": -2.15, "CCSD(T)": -2.26}, {"member": "e⁻ + SbCl2I → SbCl2 + I⁻", "ωB97M-V": -0.9, "PBE0-D3(BJ)": -0.77, "r²SCAN-D4": -0.84, "B2GP-PLYP-D3(BJ)": -0.74, "CCSD(T)": -0.84}], "agreement": {"margin": 0.05, "all methods": {"on_each_member's_sign": {"agree": 14, "disagree": 1, "too_close_to_tell": 1}, "on_each_pair's_order": {"agree": 105, "disagree": 8, "too_close_to_tell": 7}}, "PBE0-D3(BJ) against ωB97M-V": {"on_each_member's_sign": {"agree": 15, "disagree": 1}, "on_each_pair's_order": {"agree": 112, "disagree": 1, "too_close_to_tell": 7}, "mean_difference": 0.128, "mean_absolute_difference_as_percent_of_the_mean_size": 16.6, "mean_absolute_difference_in_changes_between_members_as_percent_of_their_mean_size": 13.4}, "r²SCAN-D4 against ωB97M-V": {"on_each_member's_sign": {"agree": 15, "disagree": 1}, "on_each_pair's_order": {"agree": 107, "disagree": 5, "too_close_to_tell": 8}, "mean_difference": 0.119, "mean_absolute_difference_as_percent_of_the_mean_size": 19.8, "mean_absolute_difference_in_changes_between_members_as_percent_of_their_mean_size": 17.7}, "B2GP-PLYP-D3(BJ) against ωB97M-V": {"on_each_member's_sign": {"agree": 14, "disagree": 1, "too_close_to_tell": 1}, "on_each_pair's_order": {"agree": 109, "disagree": 1, "too_close_to_tell": 10}, "mean_difference": 0.189, "mean_absolute_difference_as_percent_of_the_mean_size": 21.7, "mean_absolute_difference_in_changes_between_members_as_percent_of_their_mean_size": 10.9}, "CCSD(T) against ωB97M-V": {"on_each_member's_sign": {"agree": 14, "disagree": 1, "too_close_to_tell": 1}, "on_each_pair's_order": {"agree": 110, "disagree": 3, "too_close_to_tell": 7}, "mean_difference": 0.0644, "mean_absolute_difference_as_percent_of_the_mean_size": 10.5, "mean_absolute_difference_in_changes_between_members_as_percent_of_their_mean_size": 10.2}}}, {"quantity": "the threshold at 0 K of dissociative ionisation, in eV", "methods_and_checks": ["A threshold is the least energy that an electron has to bring for the parts at rest, with no barrier or resonance calculated, and a negative one means that the step gives out energy. Single points in PySCF, in a triple-zeta basis with diffuse functions (quadruple zeta for CCSD(T)), on ωB97X-D3(BJ) structures, with a shared spin–orbit shift and, unless the value is vertical, zero-point energy. A member may never have been made. Each ion has the lowest form that any start reached. Other isomers weren't searched for, and may lie lower. The check that follows covers only the members that are marked as within it. On 16 measured thresholds of dissociative ionisation (of halomethanes, three hydrides and three carbonyls), ωB97M-V is off by a mean of 0.25 eV (2.1%), which passes the limit of 3% that was set beforehand, as do its trends."], "members": [{"member": "e⁻ + ScCl2I → ScCl2⁺ + I + 2 e⁻", "ωB97M-V": 10.68, "PBE0-D3(BJ)": 10.78, "r²SCAN-D4": 10.75, "B2GP-PLYP-D3(BJ)": 10.92, "CCSD(T)": 10.85}, {"member": "e⁻ + YCl2I → YCl2⁺ + I + 2 e⁻", "ωB97M-V": 10.37, "PBE0-D3(BJ)": 10.41, "r²SCAN-D4": 10.4, "B2GP-PLYP-D3(BJ)": 10.5, "CCSD(T)": 10.46}, {"member": "e⁻ + LaCl2I → LaCl2⁺ + I + 2 e⁻", "note": "The spin–orbit shift, which is only rough for a transition metal's ions, is 0.31 eV for this value.", "ωB97M-V": 9.72, "PBE0-D3(BJ)": 9.77, "r²SCAN-D4": 9.75, "B2GP-PLYP-D3(BJ)": 9.87, "CCSD(T)": 9.75}, {"member": "e⁻ + ZrCl2I → ZrCl2⁺ + I + 2 e⁻", "ωB97M-V": 10.89, "PBE0-D3(BJ)": 11.0, "r²SCAN-D4": 11.0, "B2GP-PLYP-D3(BJ)": 11.14, "CCSD(T)": 11.03}, {"member": "e⁻ + HfCl2I → HfCl2⁺ + I + 2 e⁻", "ωB97M-V": 11.09, "PBE0-D3(BJ)": 11.16, "r²SCAN-D4": 11.23, "B2GP-PLYP-D3(BJ)": 11.25, "CCSD(T)": 11.17}, {"member": "e⁻ + TaCl2I → TaCl2⁺ + I + 2 e⁻", "note": "The spin–orbit shift, which is only rough for a transition metal's ions, is 0.33 eV for this value. The singlet of TaCl2I lies too close to its triplet to be sure of its spin.", "ωB97M-V": 11.0, "PBE0-D3(BJ)": 11.1, "r²SCAN-D4": 11.07, "B2GP-PLYP-D3(BJ)": 11.14, "CCSD(T)": 11.05}, {"member": "e⁻ + MoCl2I → MoCl2⁺ + I + 2 e⁻", "ωB97M-V": 11.19, "PBE0-D3(BJ)": 11.3, "r²SCAN-D4": 11.25, "B2GP-PLYP-D3(BJ)": 11.33, "CCSD(T)": 11.23}, {"member": "e⁻ + BCl2I → BCl2⁺ + I + 2 e⁻", "ωB97M-V": 10.61, "PBE0-D3(BJ)": 10.85, "r²SCAN-D4": 10.77, "B2GP-PLYP-D3(BJ)": 10.69, "CCSD(T)": 10.7}, {"member": "e⁻ + GaCl2I → GaCl2⁺ + I + 2 e⁻", "ωB97M-V": 10.94, "PBE0-D3(BJ)": 11.07, "r²SCAN-D4": 11.14, "B2GP-PLYP-D3(BJ)": 11.05, "CCSD(T)": 11.03}, {"member": "e⁻ + InCl2I → InCl2⁺ + I + 2 e⁻", "ωB97M-V": 10.65, "PBE0-D3(BJ)": 10.74, "r²SCAN-D4": 10.8, "B2GP-PLYP-D3(BJ)": 10.77, "CCSD(T)": 10.73}, {"member": "e⁻ + CCl2I → CCl2⁺ + I + 2 e⁻", "ωB97M-V": 10.67, "PBE0-D3(BJ)": 10.84, "r²SCAN-D4": 10.72, "B2GP-PLYP-D3(BJ)": 10.73, "CCSD(T)": 10.77}, {"member": "e⁻ + SiCl2I → SiCl2⁺ + I + 2 e⁻", "ωB97M-V": 10.8, "PBE0-D3(BJ)": 11.08, "r²SCAN-D4": 11.03, "B2GP-PLYP-D3(BJ)": 10.95, "CCSD(T)": 10.92}, {"member": "e⁻ + GeCl2I → GeCl2⁺ + I + 2 e⁻", "ωB97M-V": 10.78, "PBE0-D3(BJ)": 10.97, "r²SCAN-D4": 10.98, "B2GP-PLYP-D3(BJ)": 10.92, "CCSD(T)": 10.87}, {"member": "e⁻ + SnCl2I → SnCl2⁺ + I + 2 e⁻", "ωB97M-V": 10.63, "PBE0-D3(BJ)": 10.75, "r²SCAN-D4": 10.77, "B2GP-PLYP-D3(BJ)": 10.74, "CCSD(T)": 10.69}, {"member": "e⁻ + SbCl2I → SbCl2⁺ + I + 2 e⁻", "ωB97M-V": 10.35, "PBE0-D3(BJ)": 10.53, "r²SCAN-D4": 10.5, "B2GP-PLYP-D3(BJ)": 10.45, "CCSD(T)": 10.37}], "agreement": {"margin": 0.05, "all methods": {"on_each_member's_sign": {"agree": 15, "disagree": 0}, "on_each_pair's_order": {"agree": 83, "disagree": 8, "too_close_to_tell": 14}}, "PBE0-D3(BJ) against ωB97M-V": {"on_each_member's_sign": {"agree": 15, "disagree": 0}, "on_each_pair's_order": {"agree": 87, "disagree": 2, "too_close_to_tell": 16}, "mean_difference": 0.132, "mean_absolute_difference_as_percent_of_the_mean_size": 1.2, "mean_absolute_difference_in_changes_between_members_as_percent_of_their_mean_size": 19.9}, "r²SCAN-D4 against ωB97M-V": {"on_each_member's_sign": {"agree": 15, "disagree": 0}, "on_each_pair's_order": {"agree": 87, "disagree": 1, "too_close_to_tell": 17}, "mean_difference": 0.119, "mean_absolute_difference_as_percent_of_the_mean_size": 1.1, "mean_absolute_difference_in_changes_between_members_as_percent_of_their_mean_size": 19.6}, "B2GP-PLYP-D3(BJ) against ωB97M-V": {"on_each_member's_sign": {"agree": 15, "disagree": 0}, "on_each_pair's_order": {"agree": 90, "disagree": 0, "too_close_to_tell": 15}, "mean_difference": 0.139, "mean_absolute_difference_as_percent_of_the_mean_size": 1.3, "mean_absolute_difference_in_changes_between_members_as_percent_of_their_mean_size": 14.3}, "CCSD(T) against ωB97M-V": {"on_each_member's_sign": {"agree": 15, "disagree": 0}, "on_each_pair's_order": {"agree": 91, "disagree": 0, "too_close_to_tell": 14}, "mean_difference": 0.0833, "mean_absolute_difference_as_percent_of_the_mean_size": 0.8, "mean_absolute_difference_in_changes_between_members_as_percent_of_their_mean_size": 11.9}}}, {"quantity": "the threshold at 0 K of dissociative attachment, with the electron on what remains, in eV", "methods_and_checks": ["A threshold is the least energy that an electron has to bring for the parts at rest, with no barrier or resonance calculated, and a negative one means that the step gives out energy. Single points in PySCF, in a triple-zeta basis with diffuse functions (quadruple zeta for CCSD(T)), on ωB97X-D3(BJ) structures, with a shared spin–orbit shift and, unless the value is vertical, zero-point energy. A member may never have been made. Each ion has the lowest form that any start reached. Other isomers weren't searched for, and may lie lower. Thresholds of attachment aren't checked against measurements."], "members": [{"member": "e⁻ + ScCl2I → ScCl2⁻ + I", "note": "In the reference determinant of CCSD(T), ScCl2⁻ is a mixture of spins (⟨S²⟩ is 0.34, against 0.00 for a pure singlet), which makes CCSD(T) less sure.", "ωB97M-V": 1.94, "PBE0-D3(BJ)": 2.27, "r²SCAN-D4": 2.37, "B2GP-PLYP-D3(BJ)": 2.28, "CCSD(T)": 2.17}, {"member": "e⁻ + YCl2I → YCl2⁻ + I", "ωB97M-V": 2.22, "PBE0-D3(BJ)": 2.48, "r²SCAN-D4": 2.69, "B2GP-PLYP-D3(BJ)": 2.35, "CCSD(T)": 2.18}, {"member": "e⁻ + LaCl2I → LaCl2⁻ + I", "note": "The spin–orbit shift, which is only rough for a transition metal's ions, is 0.32 eV for this value.", "ωB97M-V": 2.58, "PBE0-D3(BJ)": 2.72, "r²SCAN-D4": 2.63, "B2GP-PLYP-D3(BJ)": 2.65, "CCSD(T)": 2.36}, {"member": "e⁻ + ZrCl2I → ZrCl2⁻ + I", "note": "The spin–orbit shift, which is only rough for a transition metal's ions, is 0.32 eV for this value.", "ωB97M-V": 2.13, "PBE0-D3(BJ)": 2.5, "r²SCAN-D4": 2.47, "B2GP-PLYP-D3(BJ)": 2.43, "CCSD(T)": 2.19}, {"member": "e⁻ + HfCl2I → HfCl2⁻ + I", "note": "The spin–orbit shift, which is only rough for a transition metal's ions, is 0.37 eV for this value.", "ωB97M-V": 2.17, "PBE0-D3(BJ)": 2.48, "r²SCAN-D4": 2.65, "B2GP-PLYP-D3(BJ)": 2.44, "CCSD(T)": 2.21}, {"member": "e⁻ + TaCl2I → TaCl2⁻ + I", "note": "The methods disagree on the spin of TaCl2⁻: the singlet is lower in r²SCAN-D4, by up to 0.10 eV. The relaxed TaCl2⁻ is taken as the triplet in every method. The singlet of TaCl2I lies too close to its triplet to be sure of its spin.", "ωB97M-V": 1.58, "PBE0-D3(BJ)": 2.0, "r²SCAN-D4": 2.18, "B2GP-PLYP-D3(BJ)": 1.87, "CCSD(T)": 1.61}, {"member": "e⁻ + MoCl2I → MoCl2⁻ + I", "ωB97M-V": 0.14, "PBE0-D3(BJ)": 0.29, "r²SCAN-D4": 0.39, "B2GP-PLYP-D3(BJ)": 0.41, "CCSD(T)": 0.16}, {"member": "e⁻ + BCl2I → BCl2⁻ + I", "ωB97M-V": 1.98, "PBE0-D3(BJ)": 2.24, "r²SCAN-D4": 2.2, "B2GP-PLYP-D3(BJ)": 2.16, "CCSD(T)": 1.93}, {"member": "e⁻ + GaCl2I → GaCl2⁻ + I", "ωB97M-V": -0.3, "PBE0-D3(BJ)": -0.08, "r²SCAN-D4": -0.07, "B2GP-PLYP-D3(BJ)": -0.08, "CCSD(T)": -0.19}, {"member": "e⁻ + InCl2I → InCl2⁻ + I", "ωB97M-V": -0.75, "PBE0-D3(BJ)": -0.61, "r²SCAN-D4": -0.64, "B2GP-PLYP-D3(BJ)": -0.7, "CCSD(T)": -0.75}, {"member": "e⁻ + CCl2I → CCl2⁻ + I", "ωB97M-V": -0.02, "PBE0-D3(BJ)": 0.19, "r²SCAN-D4": 0.05, "B2GP-PLYP-D3(BJ)": 0.08, "CCSD(T)": -0.03}, {"member": "e⁻ + SiCl2I → SiCl2⁻ + I", "ωB97M-V": 0.1, "PBE0-D3(BJ)": 0.32, "r²SCAN-D4": 0.36, "B2GP-PLYP-D3(BJ)": 0.28, "CCSD(T)": 0.14}, {"member": "e⁻ + GeCl2I → GeCl2⁻ + I", "ωB97M-V": -0.77, "PBE0-D3(BJ)": -0.54, "r²SCAN-D4": -0.53, "B2GP-PLYP-D3(BJ)": -0.59, "CCSD(T)": -0.72}, {"member": "e⁻ + SnCl2I → SnCl2⁻ + I", "ωB97M-V": -0.91, "PBE0-D3(BJ)": -0.71, "r²SCAN-D4": -0.71, "B2GP-PLYP-D3(BJ)": -0.79, "CCSD(T)": -0.9}, {"member": "e⁻ + SbCl2I → SbCl2⁻ + I", "note": "The methods disagree on the spin of SbCl2⁻: the triplet is lower in PBE0-D3(BJ) and r²SCAN-D4, by up to 0.10 eV. The relaxed SbCl2⁻ is taken as the singlet in every method.", "ωB97M-V": 0.14, "PBE0-D3(BJ)": 0.41, "r²SCAN-D4": 0.43, "B2GP-PLYP-D3(BJ)": 0.35, "CCSD(T)": 0.21}], "agreement": {"margin": 0.05, "all methods": {"on_each_member's_sign": {"agree": 14, "disagree": 0, "too_close_to_tell": 1}, "on_each_pair's_order": {"agree": 91, "disagree": 3, "too_close_to_tell": 11}}, "PBE0-D3(BJ) against ωB97M-V": {"on_each_member's_sign": {"agree": 14, "disagree": 0, "too_close_to_tell": 1}, "on_each_pair's_order": {"agree": 97, "disagree": 0, "too_close_to_tell": 8}, "mean_difference": 0.249, "mean_absolute_difference_as_percent_of_the_mean_size": 21.0, "mean_absolute_difference_in_changes_between_members_as_percent_of_their_mean_size": 6.4}, "r²SCAN-D4 against ωB97M-V": {"on_each_member's_sign": {"agree": 14, "disagree": 0, "too_close_to_tell": 1}, "on_each_pair's_order": {"agree": 95, "disagree": 1, "too_close_to_tell": 9}, "mean_difference": 0.283, "mean_absolute_difference_as_percent_of_the_mean_size": 23.9, "mean_absolute_difference_in_changes_between_members_as_percent_of_their_mean_size": 12.2}, "B2GP-PLYP-D3(BJ) against ωB97M-V": {"on_each_member's_sign": {"agree": 14, "disagree": 0, "too_close_to_tell": 1}, "on_each_pair's_order": {"agree": 97, "disagree": 1, "too_close_to_tell": 7}, "mean_difference": 0.194, "mean_absolute_difference_as_percent_of_the_mean_size": 16.4, "mean_absolute_difference_in_changes_between_members_as_percent_of_their_mean_size": 7.1}, "CCSD(T) against ωB97M-V": {"on_each_member's_sign": {"agree": 14, "disagree": 0, "too_close_to_tell": 1}, "on_each_pair's_order": {"agree": 94, "disagree": 0, "too_close_to_tell": 11}, "mean_difference": 0.0227, "mean_absolute_difference_as_percent_of_the_mean_size": 5.5, "mean_absolute_difference_in_changes_between_members_as_percent_of_their_mean_size": 6.6}}}]}